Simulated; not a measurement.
{"formula": "Zr3Cu4Ge2", "space_group": "P-62m", "property": "Raman spectrum", "method": {"name": "harmonic modes at Γ, from force constants by perturbation theory in r²SCAN", "program": "The DFT code, with our own scripts for the modes and their symmetries", "known_error": "In our tests on 8 metals, half of 23 measured Raman lines were met within 2.1%, but three were 13 to 15% off."}, "notes": ["Only a few kinds of bond are examined in naming a mode's motion, so it may also stretch others.", "The lines' areas aren't calculated.", "The k-points can move a metal's low modes far: in our tests a denser mesh raised one by half in one metal, and made a large imaginary one real in another."], "caution": "Some of these results are doubtful; see the notes after them.", "structure": {"cell": {"a": 6.404, "c": 4.007}, "sites": [["Zr", "3f", 0.4081, 0, 0], ["Cu", "1a", 0, 0, 0], ["Cu", "3g", 0.7615, 0, 0.5], ["Ge", "2d", "1/3", "2/3", 0.5]], "relaxed_in": "r²SCAN", "starting_structure": "a calculated one from the Materials Project"}, "values": {"lines_allowed_by_symmetry": 10, "strongest_line_cm-1": null, "strongest_line_percent_of_area": null, "strongest_line_efficiency_1e-9_per_cm_per_sr": null, "total_efficiency_1e-9_per_cm_per_sr": null, "lines": [{"frequency_cm-1": 129, "symmetry": "E′", "kinetic_energy_and_motion": "Zr 56%, Ge 22%, Cu 21%"}, {"frequency_cm-1": 132, "symmetry": "E″", "kinetic_energy_and_motion": "Cu 99%"}, {"frequency_cm-1": 136, "symmetry": "E′", "kinetic_energy_and_motion": "Cu 70%, Ge 28%"}, {"frequency_cm-1": 149, "symmetry": "A1′", "kinetic_energy_and_motion": "Zr 94%"}, {"frequency_cm-1": 163, "symmetry": "E′", "kinetic_energy_and_motion": "Cu 58%, Zr 40%"}, {"frequency_cm-1": 175, "symmetry": "E″", "kinetic_energy_and_motion": "Zr 99%"}, {"frequency_cm-1": 197, "symmetry": "A1′", "kinetic_energy_and_motion": "Cu 94%"}, {"frequency_cm-1": 216, "symmetry": "E′", "kinetic_energy_and_motion": "Cu 68%, Zr 25%"}, {"frequency_cm-1": 227, "symmetry": "E′", "kinetic_energy_and_motion": "Ge 66%, Cu 32%; stretches Cu–Ge"}, {"frequency_cm-1": 230, "symmetry": "E′", "kinetic_energy_and_motion": "Ge 54%, Zr 32%; stretches Cu–Ge"}], "optical_modes_by_where_symmetry_allows_them": {"Raman": "2A1′ + 2E″", "infrared": "3A2″", "Raman and infrared": "6E′", "neither Raman nor infrared": "A1″ + 2A2′"}}, "ground_state": {"method": "r²SCAN", "program": "dft", "energy_above_hull_meV_per_atom": 0, "magnetic_order": "none"}, "notes_on_the_results": {"notes": ["In r²SCAN the crystal has no gap, so any laser would be in resonance.", "A separate calculation of its harmonic spectrum, by frozen waves, found no imaginary mode at its own wavevectors."]}, "run_times": {"this_property": ["r²SCAN DFPT Γ-point phonons with their ground state (9 atoms, 768 k-points): 18 min on 16 vCPUs (AMD EPYC)."]}}